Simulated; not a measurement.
{"formula": "La2AuGe3", "space_group": "C2/m", "property": "relaxed structure and formation energy", "method": {"name": "r²SCAN", "program": "our DFT code", "known_error": "On alloys and other crystals with few anions or none in our tests, it missed measured formation enthalpies by 0.05 eV per atom and volumes by 1.5% on average. Its competing phases and elements may have used any of our builds. Put on one zero, their energies agreed within 0.13 meV per atom in nine of ten, but about one magnetic run in fifty ended in another state."}, "notes": ["A learned potential took the relaxation's first steps, and DFT finished it. No distortion of lower symmetry was looked for, except any that an order of spins or orbitals brings, so the crystal may be unstable against one.", "The values with spin–orbit coupling rest on a further run, with no atom moved. All the others leave it out. In our tests on six compounds, our DFT code and VASP differed by 0.01 eV per atom on average in the coupling's effect on the formation energy.", "The hull is built from a list of measured and predicted phases of these elements, in the same method. Most of those were relaxed by a learned potential and then loosely by DFT, which in a few left the potential's cell as it was.", "In our tests the cohesive energies of 22 transition metals missed by 0.4 eV per atom on average, and a compound carries its elements' errors in proportion.", "The states at the Fermi level are averaged over about 0.1 eV.", "A label such as La1 counts that element's sites, in the structure's order.", "The formation energy is relative to double hcp La, fcc Au and diamond Ge.", "Our list of phases has no other structure of this formula, so none was compared."], "values": {"formation_energy_eV_per_atom": -0.89, "energy_above_hull_meV_per_atom": 0, "cohesive_energy_eV_per_atom": 4.71, "band_gap_eV": 0.0, "states_at_fermi_level_per_eV_per_atom": 0.49, "unenhanced_sommerfeld_coefficient_mJ_per_K2_per_mol_of_atoms": 1.17, "density_g_per_cm3": 8.02, "volume_Å3_per_atom": 23.9, "magnetic_order": "none", "formation_energy_with_spin_orbit_eV_per_atom": -0.903, "band_gap_with_spin_orbit_eV": 0.0, "states_at_fermi_level_with_spin_orbit_per_eV_per_atom": 0.48, "dimensions_of_bonding": 3, "is_polar": false, "nearest_neighbours_Å": {"Ge–Ge": 2.51, "Au–Ge": 2.54, "La–Ge": 3.13}, "neighbours": {"La1": "8 Ge at 3.17 to 3.56 Å and 4 Au (2 at 3.19 and 2 at 3.51 Å)", "La2": "10 Ge at 3.13 to 3.55 Å and 2 Au at 3.20 and 3.54 Å", "Au": "3 Ge at 2.54 Å and 6 La at 3.19 to 3.54 Å", "Ge1": "2 Ge at 2.53 Å, 1 Au at 2.54 Å and 6 La at 3.13 to 3.55 Å", "Ge2": "2 Ge at 2.51 and 2.53 Å, 1 Au at 2.54 Å and 6 La at 3.14 to 3.56 Å"}, "lowest_mixture_of_other_formulas": [{"formula": "La3Au2Ge4", "space_group": "C2/m", "share_of_atoms": 0.75, "formation_energy_eV_per_atom": -0.928, "structure_is_from": "Alexandria"}, {"formula": "La6Ge11", "space_group": "P2_1/c", "share_of_atoms": 0.236, "formation_energy_eV_per_atom": -0.808, "structure_is_from": "the Materials Project"}, {"formula": "Ge", "share_of_atoms": 0.014}], "energy_above_that_mixture_meV_per_atom": -3}, "structure": {"cell": {"a": 9.027, "b": 8.565, "c": 8.674, "beta": 121.19}, "sites": [["La", "4g", 0, 0.2477, 0], ["La", "4i", 0.2468, 0, 0.4972], ["Au", "4i", 0.308, 0, 0.1654], ["Ge", "4i", 0.1985, 0, 0.83], ["Ge", "8j", 0.051, 0.2489, 0.665]], "relaxed_in": "r²SCAN", "before_relaxation": {"source": "a calculated one from the Alexandria database", "space_group": "C2/m", "cell": {"a": 8.917, "b": 8.665, "c": 8.712, "beta": 120.7}, "sites": [["La", "4g", 0, 0.2481, 0], ["La", "4i", 0.2459, 0, 0.4976], ["Au", "4i", 0.3106, 0, 0.1654], ["Ge", "4i", 0.1963, 0, 0.8291], ["Ge", "8j", 0.0512, 0.2493, 0.665]]}}, "notes_on_the_results": {"notes": ["The relaxed crystal is itself among the listed phases, one from Alexandria.", "No lower state came from starting with parallel or opposed spins."]}, "run_times": {"relaxation_and_ground_state": ["The learned potential PET-MAD, first guess at the structure, which DFT may not use (12 atoms): 14 s on 4 vCPUs (AMD EPYC).", "Our DFT code, r²SCAN single point, 2 runs (12 atoms): 15 s (128 k-points, light settings) and 30 s (32 k-points, spin-polarised) on 4 vCPUs (AMD EPYC).", "Our DFT code, r²SCAN single point, 9 runs: from 8 s to 31 s (both of those: 12 atoms, 128 k-points, spin-polarised, light settings) on 16 vCPUs (AMD EPYC), summing to 2.9 min.", "Our DFT code, r²SCAN relaxation (12 atoms, 147 k-points, 5 steps): 22 s on 16 vCPUs (Intel Xeon).", "Our DFT code, r²SCAN single point with band energies (12 atoms, 175 k-points, bands at 222 k-points): 19 s on 16 vCPUs (AMD EPYC).", "Our DFT code, r²SCAN single point with density of states (12 atoms, 64 k-points, 512-point k-mesh for the density of states): 19 s on 16 vCPUs (AMD EPYC).", "Our DFT code, r²SCAN+SOC single point with density of states (12 atoms, 64 k-points, 512-point k-mesh for the density of states): 33 s on 16 vCPUs (AMD EPYC).", "Together these used 76 vCPU-minutes."]}}